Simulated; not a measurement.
{"formula": "SrIn2I4", "space_group": "C2/m", "property": "orbital make-up of the electronic states", "method": {"name": "r²SCAN+rVV10, with Löwdin's projections of the states", "program": "our DFT code", "known_error": "In our tests on 61 crystals, our DFT code and VASP agreed within 0.05 eV on a centre and 1 point on a share nine times in ten, but another choice of orbitals often changes a share by 10 to 60% of itself, and typically moves a centre by 0.1 eV, or by 0.3 for an early metal's d and 0.7 for a metal's p."}, "notes": ["Our DFT code projects the states on free atoms' orbitals, made orthogonal by Löwdin's method, and our own script averages over energy, so counts and shares are approximate.", "A shell's centre is the mean energy of the middle 80% of its filled states, over all its element's atoms, and its marks are the means around their 10% and 90% points. Its count includes its share of the bonds, so a formally empty shell has one too.", "Energies are from the valence-band top, and states are counted down to −17 eV. A shell may have gaps between its marks, so its centre is a mean and needn't be a level. Weight in a distant band can pull a mark far out, and the centre too.", "The shares of the highest filled and the lowest empty state are means over any states that are degenerate with them. Those within 0.3 eV can differ, since a flatter band nearby can outweigh that state.", "The rest of the states lies in shells that aren't named, such as most elements' outer s, or in no orbital, as between the atoms. Most metals' empty p shells aren't projected on, so their neighbours' counts and shares take in part of that weight.", "The empty d shell of Sr is projected on for the shares, and not for the counts.", "The d shell of Sr is wide enough to take in part of the neighbours' states, so its weight in the filled states can be too high.", "These states are calculated without spin–orbit coupling, which would split I 5p and In 5p.", "The remaining notes are on the crystal's structure and ground state.", "The gap of a halide in r²SCAN+rVV10 is typically 25 to 35% too narrow, by our tests."], "structure": {"cell": {"a": 15.243, "b": 4.735, "c": 10.354, "beta": 128.53}, "sites": [["Sr", "2a", 0, 0, 0], ["In", "4i", 0.4108, 0, 0.302], ["I", "4i", 0.0856, 0, 0.3746], ["I", "4i", 0.324, 0, 0.9203]], "relaxed_in": "r²SCAN+rVV10", "starting_structure": "a calculated one from the Alexandria database"}, "values": {"filled_shells": {"In 5s": {"electrons_per_atom": 1.8, "centre_eV": -3.01, "lower_mark_eV": -5.0, "upper_mark_eV": -0.4}, "In 5p": {"electrons_per_atom": 1.1, "centre_eV": null, "lower_mark_eV": null, "upper_mark_eV": -1.0}, "I 5p": {"electrons_per_atom": 5.4, "centre_eV": -2.17, "lower_mark_eV": -3.6, "upper_mark_eV": -1.0}}, "shares_within_0.3_eV_of_the_valence_band_top_percent": {"I 5p": 47, "In 5s": 43, "In 5p": 6, "Sr 4d": 2, "the rest": 2}, "shares_within_0.3_eV_of_the_conduction_band_bottom_percent": {"In 5p": 67, "I 5p": 12, "In 5s": 6, "Sr 4d": 3, "the rest": 12}, "shares_of_the_highest_filled_state_percent": {"I 5p": 47, "In 5s": 42, "In 5p": 9, "the rest": 2}, "shares_of_the_lowest_empty_state_percent": {"In 5p": 74, "Sr 4d": 4, "I 5p": 1, "the rest": 20}}, "ground_state": {"method": "r²SCAN+rVV10", "program": "our DFT code", "energy_above_hull_meV_per_atom": 40, "magnetic_order": "none"}, "notes_on_the_results": {"notes": ["Part of In 5p lies far down, among the s bands, which pull its lower mark down to −12.2 eV, and can pull its centre too, which comes out at −3.65 eV, so neither is given as a value."]}, "run_times": {"this_property": ["Our DFT code, r²SCAN+rVV10 single point with density of states, 2 runs (7 atoms, 6×6×6 k-mesh, 13×13×13 k-mesh for the density of states): 66 to 93 s each on 16 vCPUs (Intel Xeon).", "Of these, the runs added for the analysis of the shells (methods run: r²SCAN+rVV10) used 18 vCPU-minutes.", "Of these, the runs added for the analysis of the band edges (methods run: r²SCAN+rVV10) used 25 vCPU-minutes.", "A calculation may also rest on runs that weren't added for it."]}}